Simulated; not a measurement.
{"formula": "Ba10Sb4O3", "space_group": "I4/mmm", "property": "electric field gradients and quadrupole couplings", "method": {"name": "r²SCAN+rVV10", "program": "dft", "known_error": "In our tests on 74 crystals, 83 quadrupole couplings of various elements lay typically 10% from the measured ones, and within 25% four times in five, though small ones can be far off."}, "notes": ["The gradients are for atoms at rest. Vzz is the tensor's principal value of largest size. A coupling is the size of eQVzz/h, for the isotope's tabulated quadrupole moment Q (Stone, IAEA, INDC(NDS)-0833, 2021). A site's number counts its element's sites in the structure's order.", "Spin–orbit coupling is left out, which can move the gradients at and beside Sb. In our tests it moved some heavy elements' by next to nothing, and Bi's in Bi₂Se₃ by over half."], "caution": "Some of these results are doubtful; see the notes after them.", "structure": {"cell": {"a": 5.332, "c": 39.466}, "sites": [["Ba", "4c", 0, 0.5, 0], ["Ba", "4e", 0, 0, 0.0683], ["Ba", "4e", 0, 0, 0.2136], ["Ba", "8g", 0, 0.5, 0.1374], ["Sb", "4e", 0, 0, 0.302], ["Sb", "4e", 0, 0, 0.4321], ["O", "2a", 0, 0, 0], ["O", "4e", 0, 0, 0.1379]], "relaxed_in": "r²SCAN+rVV10", "starting_structure": "a calculated one from the Alexandria database"}, "values": {"sites": {"Ba1": {"Vzz_1e21_V_per_m2": -17.8, "asymmetry": 0.03, "isotope": "137Ba", "quadrupole_coupling_size_MHz": 102, "highest_NQR_line_MHz": 50.9}, "Ba2": {"Vzz_1e21_V_per_m2": -13.8, "asymmetry": 0.0, "isotope": "137Ba", "quadrupole_coupling_size_MHz": 78.6, "highest_NQR_line_MHz": 39.3}, "Ba3": {"Vzz_1e21_V_per_m2": -5.01, "asymmetry": 0.0, "isotope": "137Ba", "quadrupole_coupling_size_MHz": 28.6, "highest_NQR_line_MHz": 14.3}, "Ba4": {"Vzz_1e21_V_per_m2": -16.5, "asymmetry": 0.02, "isotope": "137Ba", "quadrupole_coupling_size_MHz": 94.3, "highest_NQR_line_MHz": 47.2}, "Sb1": {"Vzz_1e21_V_per_m2": -5.84, "asymmetry": 0.0, "Vzz_axis": "along c (towards a neighbouring Ba)", "isotope": "121Sb", "quadrupole_coupling_size_MHz": 76.7, "highest_NQR_line_MHz": 23.0}, "Sb2": {"Vzz_1e21_V_per_m2": -0.73, "asymmetry": 0.0, "Vzz_axis": "along c", "isotope": "121Sb", "quadrupole_coupling_size_MHz": 9.58, "highest_NQR_line_MHz": 2.88}, "O1": {"Vzz_1e21_V_per_m2": 0.66, "asymmetry": 0.0, "isotope": "17O", "quadrupole_coupling_size_MHz": 0.406, "highest_NQR_line_MHz": 0.122}, "O2": {"Vzz_1e21_V_per_m2": 2.39, "asymmetry": 0.0, "isotope": "17O", "quadrupole_coupling_size_MHz": 1.48, "highest_NQR_line_MHz": 0.444}}}, "ground_state": {"method": "r²SCAN+rVV10", "program": "dft", "energy_above_hull_meV_per_atom": 21, "magnetic_order": "none"}, "notes_on_the_results": {"notes": ["At Sb2, a coarser mesh of k-points changes the gradient by 5%.", "By Löwdin's projections, Sb1's p orbital along the axis of Vzz holds 1.35 electrons, and the two across it 1.32 each on average; Sb2's p orbital along the axis of Vzz holds 1.29 electrons, and the two across it 1.28 each on average. These counts move charge from anions to cations, so they compare only between sites with like neighbours, and to about 0.03 electron. In our tests an imbalance of under 0.2 electron followed the gradient poorly.", "At Ba1, Ba2, Ba3, Ba4, O1 and O2, a coarser mesh of k-points may change the gradient by up to a quarter, or by 0.04 × 10²¹ V/m² where it is small."]}, "run_times": {"this_property": ["r²SCAN+rVV10 single point with electric field gradients, 2 runs (17 atoms): 18 s (200 k-points) and 26 s (324 k-points) on 16 vCPUs (AMD EPYC).", "r²SCAN+rVV10 single point (17 atoms, 200 k-points): 26 s on 16 vCPUs (AMD EPYC).", "Together these used 19 vCPU-minutes."]}}